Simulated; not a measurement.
{"formula": "YNi3Co4O12", "space_group": "Im-3", "property": "band gap and magnetic moments under pressure", "method": {"name": "r²SCAN+U (U = 2.4 eV on Ni and 2.3 eV on Co), from cells of slightly less and more volume with the shape and atoms relaxed, at 0 K", "program": "dft", "known_error": "In our tests of r²SCAN on nine mostly stiff crystals without moments, the gap's dE/d ln V was on average 1.0 eV from the measured one and its dE/dP 7 meV per GPa, though a soft crystal's error per GPa can be many times that, and those tests say nothing of a magnet's slopes."}, "notes": ["The remaining notes are on the crystal's structure and ground state.", "A non-collinear magnetic order, of which none was calculated, may be lower.", "In our tests on oxides, the gap in r²SCAN with a U missed measured ones by 0.5 eV on average, and was about as often too wide as too narrow.", "r²SCAN+U can choose the wrong magnetic order, or give one to a crystal that really has none."], "caution": "Some of these results are doubtful; see the notes after them.", "structure": {"cell": {"a": 7.111}, "sites": [["Y", "2a", 0, 0, 0], ["Ni", "6b", 0, 0.5, 0.5], ["Co", "8c", 0.25, 0.25, 0.25], ["O", "24g", 0, 0.1761, 0.3064]], "relaxed_in": "r²SCAN+U (U = 2.4 eV on Ni and 2.3 eV on Co)", "starting_structure": "a calculated one from the Open Quantum Materials Database"}, "values": {"gap_slope_with_pressure_meV_per_GPa": 1.5, "gap_slope_with_log_volume_eV": -0.33, "least_direct_gap_slope_with_log_volume_eV": -0.41, "log_moment_slope_with_log_volume": 3.35, "hydrostatic_bulk_modulus_GPa": 221}, "ground_state": {"method": "r²SCAN+U", "program": "dft", "energy_above_hull_meV_per_atom": 68, "band_gap_eV": 1.17, "magnetic_order": "ferrimagnetic"}, "notes_on_the_results": {"notes": ["With 2% less and more volume (steps of 0.02 in ln V), and the shape and atoms relaxed, in the same magnetic order, the pressure changes by +4.63 and −4.21 GPa, which is a bulk modulus of 221 GPa.", "The r²SCAN+U gap changes by +9 meV when squeezed and by −4 meV when stretched, so dE/d ln V is −0.33 eV and dE/dP is 1.5 meV per GPa. The two sides differ, so that slope is rough.", "The least direct gap changes by +10 meV when squeezed and by −7 meV when stretched, so its dE/d ln V is −0.41 eV and its dE/dP is 1.9 meV per GPa.", "The integral of the spin density's size, which is 0.33 μB per atom, changes by −7.00% when squeezed and by +6.38% when stretched, so d ln m/d ln V is 3.35. The net moment doesn't change.", "Its elastic constants didn't settle whether the structure is mechanically stable, and these results are for it with its symmetry kept.", "A slope of under 1 eV in the volume is within the method's error, so even its sign is unsure."]}, "run_times": {"this_property": ["r²SCAN+U relaxation in a fixed cell, 6 runs (20 atoms, 6×6×6 k-mesh, spin-polarised): from 15 s (1 step) to 66 s (4 steps) on 16 vCPUs, summing to 4.0 min.", "r²SCAN+U single point with band energies, 3 runs (20 atoms, 6×6×6 k-mesh, bands at 47 k-points, spin-polarised): 11 to 16 s each on 16 vCPUs (AMD EPYC), summing to 41 s.", "Together these used 75 vCPU-minutes."]}}